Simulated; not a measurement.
{"material": "amorphous Mg₀.₇Sc₀.₃O₁.₁₅ on monolayer WSe₂", "family": "amorphous insulators on monolayer channels", "design": {"channel": "WSe2", "host": "Mg", "guest": "Sc", "share": 0.3, "nitrogen": 0}, "what": "one periodic stack of amorphous Mg₀.₇Sc₀.₃O₁.₁₅ and monolayer WSe₂, with two interfaces", "formula": "Mg47Sc20W12H8O81Se24", "method": "A stack is periodic, with one perfect trigonal prismatic sheet of 12 formula units between the two faces of a film of the insulator. The film was melted and quenched alone by the learned potential PET-MAD, with every mass set to 25 u, and four hydrogens on each face, which extra anions balance (two H₂O in an oxide). Restraints kept it within 21 Å, the anions apart, and each hydrogen on an anion near its face. That potential, with D3's dispersion, laid the sheet on the film and set the stack's height. Then r²SCAN+rVV10 relaxed its atoms for up to about eight steps at Γ, and r²SCAN at one other k-point lined up the sheet and the film's middle by the potentials at their atoms. The insulator's edges are medians over 6 cells of the glass alone, which PET-MAD quenched and r²SCAN relaxed. They are from PBE0 with 1/ε∞ of exact exchange, in one snapshot of PET-MAD's zero-point and 300 K vibrations. The sheet is cut from the 2H crystal, as r²SCAN+rVV10 relaxes that. Its edges are the free sheet's in HSE06, each moved as spin–orbit coupling moves r²SCAN's. The code is our DFT code, but for the crystal, the spin–orbit shifts and the glass's ε∞, which are VASP's.", "check_against_measurements": {"summary": "This method failed its check, against 20 barriers for holes by photoemission on MoS₂ and WS₂ of one or more layers. A change of insulator was 1.31 eV off (root mean square), where 0.5 was allowed and predicting no change gives 1.28. The values were 1.0 eV off, and the worst, one each of TiO₂ and ZnO, 2.5 eV. Three changes of channel on silica were 0.95 eV off, against 0.57. Six conduction edges by internal photoemission were from 0.4 eV too low to 1.4 eV too high. These figures are from before hydrogen was tethered to the anions in the melt. The channel's gap, which the barrier for electrons subtracts, is unchecked, as are the density, the permittivity and the bonds.", "properties": {}}, "caveats": ["The barriers rest on the dipoles of the film's faces, which the potential and the assumed amount of hydrogen set, and the standard errors leave that out. The potential feels no long-range field, and nothing keeps a film unpolarised. So a stack's barriers are for the film's middle, between faces whose own can differ by 2 eV. An insulator that is grown on a sheet may meet it quite differently, and its screening of the sheet's gap isn't included.", "A stack has a gap if r²SCAN gives it over 0.3 eV at its one k-point. The others are averaged in, and the mean is unsound if they are the majority.", "By our own rule, a cell is partly crystallised if its cations' strongest Bragg peak is over half a perfect crystal's. Glassy ones have 0.15 to 0.4 of it, and some lie between.", "The hybrid's gaps of these glasses can miss those of real films by about 2 eV either way. Silica's is 9.9 eV against a measured 8.9 (Afanas'ev and Stesmans, 2000).", "The quick quench leaves defects in some films, such as molecules of water, or silicon with under four anions."], "this_stack": {"electron_barrier_ev": 2.668, "hole_barrier_ev": 1.378, "r2scan_gap_at_one_k_point_ev": 1.659}, "mean_of_all_stacks": {"electron_barrier_ev": 2.326, "hole_barrier_ev": 1.719, "percent_with_a_gap": 100.0}, "partly_crystallised": false, "strongest_bragg_peak_of_the_cations": 0.206, "closest_pair_across_without_hydrogen": {"atoms": "Se–O", "angstrom": 3.09}, "hydrogens_on_no_anion": 0, "oxygens_with_two_or_more_hydrogens": 0, "quench_ps": 15.0, "structure_from_learned_potential": {"lattice_angstrom": [[11.424, 0.0, 0.0], [-5.712, 9.894, 0.0], [0.0, 0.0, 24.025]], "sites_fractional": [["W", 0.1354, 0.6458, 0.0631], ["Se", 0.8027, 0.314, 0.9932], ["Se", 0.8006, 0.3107, 0.1324], ["W", 0.3013, 0.9778, 0.0615], ["Se", 0.966, 0.647, 0.9964], ["Se", 0.9678, 0.6454, 0.1321], ["W", 0.1352, 0.1453, 0.0615], ["Se", 0.8022, 0.8123, 0.9928], ["Se", 0.8015, 0.8139, 0.1318], ["W", 0.3005, 0.4791, 0.0623], ["Se", 0.9685, 0.1469, 0.9929], ["Se", 0.968, 0.1454, 0.1303], ["W", 0.4679, 0.8131, 0.061], ["Se", 0.1348, 0.4789, 0.994], ["Se", 0.1342, 0.479, 0.1325], ["W", 0.4678, 0.3116, 0.0623], ["Se", 0.1348, 0.9785, 0.9922], ["Se", 0.1368, 0.98, 0.1313], ["W", 0.6353, 0.6475, 0.0622], ["Se", 0.3023, 0.3133, 0.9928], ["Se", 0.3001, 0.3116, 0.1306], ["W", 0.8014, 0.9786, 0.0617], ["Se", 0.4678, 0.6447, 0.9925], ["Se", 0.4661, 0.6468, 0.1298], ["W", 0.6363, 0.1454, 0.0619], ["Se", 0.2995, 0.8103, 0.9919], ["Se", 0.3025, 0.8132, 0.1311], ["W", 0.8004, 0.4772, 0.0636], ["Se", 0.4693, 0.1461, 0.9927], ["Se", 0.4683, 0.1427, 0.1302], ["W", 0.9683, 0.8148, 0.0632], ["Se", 0.6353, 0.4789, 0.9942], ["Se", 0.634, 0.4801, 0.1315], ["W", 0.9678, 0.3133, 0.0628], ["Se", 0.6359, 0.9796, 0.9919], ["Se", 0.635, 0.9778, 0.1309], ["O", 0.9659, 0.0717, 0.4138], ["O", 0.8531, 0.9521, 0.6028], ["O", 0.1489, 0.2448, 0.3395], ["Mg", 0.1503, 0.5314, 0.5981], ["Mg", 0.4702, 0.1164, 0.2543], ["O", 0.2849, 0.568, 0.3828], ["O", 0.3435, 0.9032, 0.495], ["O", 0.3252, 0.8864, 0.7282], ["Mg", 0.7175, 0.6286, 0.4606], ["O", 0.4536, 0.0858, 0.8508], ["O", 0.8113, 0.8704, 0.8171], ["Mg", 0.232, 0.4909, 0.3066], ["Mg", 0.1192, 0.0373, 0.6115], ["Mg", 0.6435, 0.1126, 0.5822], ["O", 0.9055, 0.6584, 0.7684], ["O", 0.2225, 0.4519, 0.8616], ["O", 0.8091, 0.0982, 0.4991], ["Mg", 0.036, 0.497, 0.7154], ["O", 0.5566, 0.8243, 0.679], ["Mg", 0.3901, 0.0359, 0.6747], ["Mg", 0.8476, 0.7766, 0.5637], ["O", 0.0522, 0.3579, 0.4431], ["O", 0.6066, 0.4318, 0.4498], ["Mg", 0.3307, 0.0898, 0.3823], ["Mg", 0.6015, 0.3718, 0.3074], ["Sc", 0.3774, 0.7782, 0.5366], ["Mg", 0.264, 0.41, 0.6919], ["O", 0.9613, 0.8132, 0.6356], ["O", 0.8251, 0.3152, 0.8345], ["O", 0.6335, 0.0737, 0.7762], ["Mg", 0.2242, 0.3026, 0.542], ["Sc", 0.5892, 0.0187, 0.3409], ["Mg", 0.4775, 0.7794, 0.2558], ["Mg", 0.6648, 0.8849, 0.4932], ["O", 0.8964, 0.6857, 0.4252], ["O", 0.3904, 0.7531, 0.835], ["O", 0.0356, 0.2498, 0.5662], ["Mg", 0.454, 0.5537, 0.5369], ["Mg", 0.3786, 0.2804, 0.6399], ["O", 0.7309, 0.5665, 0.3097], ["O", 0.8633, 0.4219, 0.4907], ["Mg", 0.9417, 0.0534, 0.5321], ["Mg", 0.226, 0.9981, 0.5044], ["O", 0.87, 0.4584, 0.3696], ["O", 0.8269, 0.2692, 0.5942], ["O", 0.5746, 0.6741, 0.2468], ["O", 0.4667, 0.4652, 0.6746], ["Mg", 0.3553, 0.7555, 0.6855], ["Sc", 0.9655, 0.8914, 0.4246], ["O", 0.6391, 0.2194, 0.2973], ["O", 0.7411, 0.7173, 0.7062], ["O", 0.3292, 0.4271, 0.2622], ["O", 0.6055, 0.9342, 0.4249], ["O", 0.7712, 0.5787, 0.863], ["O", 0.643, 0.3654, 0.7694], ["Mg", 0.6474, 0.8454, 0.6093], ["Sc", 0.9146, 0.6505, 0.342], ["O", 0.1583, 0.9507, 0.4227], ["Mg", 0.9913, 0.0281, 0.8064], ["O", 0.2688, 0.0336, 0.2934], ["O", 0.4377, 0.3736, 0.5669], ["O", 0.5868, 0.6327, 0.3958], ["Sc", 0.9628, 0.0789, 0.3294], ["Sc", 0.745, 0.6712, 0.795], ["O", 0.7815, 0.5868, 0.5388], ["Mg", 0.7339, 0.371, 0.4303], ["O", 0.8135, 0.1188, 0.3339], ["O", 0.3891, 0.9434, 0.3745], ["O", 0.4074, 0.201, 0.7068], ["O", 0.5418, 0.5799, 0.7874], ["O", 0.8491, 0.0692, 0.7043], ["O", 0.3399, 0.5984, 0.723], ["Sc", 0.1183, 0.7781, 0.6101], ["Mg", 0.5393, 0.6519, 0.707], ["Sc", 0.0687, 0.5163, 0.3901], ["O", 0.0603, 0.744, 0.2657], ["O", 0.4637, 0.9459, 0.2661], ["O", 0.817, 0.8439, 0.4887], ["O", 0.1079, 0.4176, 0.6632], ["Mg", 0.2684, 0.0204, 0.8584], ["O", 0.1852, 0.2069, 0.6581], ["O", 0.0368, 0.4366, 0.3018], ["O", 0.6718, 0.1823, 0.4095], ["O", 0.1502, 0.6352, 0.4657], ["Sc", 0.2841, 0.2385, 0.2884], ["O", 0.2931, 0.3477, 0.7669], ["Mg", 0.2303, 0.8177, 0.4264], ["O", 0.6169, 0.6778, 0.5791], ["Mg", 0.1861, 0.277, 0.8358], ["Sc", 0.3517, 0.5496, 0.8008], ["O", 0.0818, 0.5421, 0.7908], ["Sc", 0.8826, 0.9086, 0.6865], ["O", 0.8624, 0.3177, 0.7109], ["O", 0.1361, 0.0982, 0.533], ["Mg", 0.0874, 0.591, 0.2519], ["Mg", 0.4593, 0.4276, 0.4074], ["Mg", 0.1847, 0.6727, 0.8486], ["O", 0.0604, 0.8169, 0.5317], ["Mg", 0.84, 0.1929, 0.7769], ["Mg", 0.6061, 0.5213, 0.6147], ["O", 0.4203, 0.2868, 0.3499], ["O", 0.2782, 0.7308, 0.6093], ["O", 0.46, 0.6945, 0.4838], ["Mg", 0.2216, 0.1507, 0.7377], ["Mg", 0.1379, 0.2523, 0.4204], ["Sc", 0.9279, 0.2924, 0.5136], ["O", 0.2799, 0.6736, 0.2674], ["Mg", 0.6708, 0.7022, 0.3198], ["O", 0.9265, 0.8723, 0.3347], ["O", 0.0513, 0.961, 0.7369], ["O", 0.9945, 0.2011, 0.8169], ["O", 0.7264, 0.4588, 0.6477], ["O", 0.3968, 0.1425, 0.4591], ["O", 0.1802, 0.108, 0.8291], ["O", 0.4678, 0.2886, 0.2416], ["Mg", 0.6491, 0.0076, 0.7054], ["O", 0.0638, 0.6725, 0.686], ["Sc", 0.7956, 0.4265, 0.5708], ["Mg", 0.6292, 0.2203, 0.8236], ["O", 0.2554, 0.9839, 0.6156], ["O", 0.0645, 0.08, 0.2516], ["Sc", 0.2703, 0.8385, 0.3039], ["Mg", 0.8335, 0.3018, 0.3197], ["O", 0.5769, 0.8267, 0.3263], ["Mg", 0.4356, 0.9444, 0.7994], ["O", 0.0211, 0.5461, 0.8887], ["Mg", 0.797, 0.1003, 0.4184], ["O", 0.127, 0.7057, 0.3612], ["Mg", 0.8824, 0.5088, 0.8229], ["Mg", 0.4946, 0.2995, 0.5055], ["Mg", 0.8674, 0.6387, 0.6852], ["Mg", 0.248, 0.5169, 0.4662], ["O", 0.5712, 0.9215, 0.5565], ["Sc", 0.6795, 0.2954, 0.7002], ["O", 0.6033, 0.2182, 0.5311], ["O", 0.5837, 0.1076, 0.6587], ["Sc", 0.9817, 0.6336, 0.4982], ["Sc", 0.9485, 0.2358, 0.6466], ["Sc", 0.4844, 0.7305, 0.3978], ["Sc", 0.11, 0.8049, 0.7532], ["Mg", 0.0219, 0.3859, 0.8477], ["O", 0.268, 0.507, 0.5487], ["Mg", 0.0695, 0.9158, 0.2731], ["O", 0.0027, 0.5663, 0.5775], ["O", 0.1877, 0.8389, 0.8293], ["O", 0.3077, 0.3718, 0.4622], ["Sc", 0.5252, 0.0721, 0.4668], ["Mg", 0.4852, 0.386, 0.75], ["H", 0.6091, 0.6481, 0.2158], ["H", 0.4873, 0.3366, 0.2069], ["H", 0.0352, 0.0973, 0.2164], ["H", 0.4168, 0.4997, 0.2499], ["H", 0.9841, 0.5482, 0.924], ["H", 0.7065, 0.5327, 0.892], ["H", 0.4399, 0.7702, 0.8693], ["H", 0.7438, 0.893, 0.8277]]}, "structure_after_r2scan": {"lattice_angstrom": [[11.424, 0.0, 0.0], [-5.712, 9.894, 0.0], [0.0, 0.0, 24.025]], "sites_fractional": [["W", 0.0757, 0.6078, 0.0562], ["Se", 0.7426, 0.275, 0.9852], ["Se", 0.741, 0.2735, 0.1256], ["W", 0.2418, 0.9403, 0.0552], ["Se", 0.9071, 0.6079, 0.9883], ["Se", 0.9081, 0.6078, 0.1256], ["W", 0.0766, 0.1086, 0.0551], ["Se", 0.7431, 0.7756, 0.9847], ["Se", 0.743, 0.7765, 0.1243], ["W", 0.2423, 0.441, 0.0554], ["Se", 0.9097, 0.1097, 0.9856], ["Se", 0.9086, 0.1076, 0.1245], ["W", 0.4089, 0.7747, 0.0546], ["Se", 0.0757, 0.4408, 0.9866], ["Se", 0.0758, 0.4413, 0.1258], ["W", 0.407, 0.2738, 0.0554], ["Se", 0.0755, 0.9414, 0.9854], ["Se", 0.0762, 0.9412, 0.1248], ["W", 0.5758, 0.6107, 0.0545], ["Se", 0.2421, 0.2754, 0.9852], ["Se", 0.2419, 0.2744, 0.1252], ["W", 0.7424, 0.9414, 0.0546], ["Se", 0.4075, 0.607, 0.9848], ["Se", 0.4086, 0.6087, 0.1243], ["W", 0.5761, 0.108, 0.0549], ["Se", 0.2409, 0.7731, 0.9855], ["Se", 0.2434, 0.7752, 0.125], ["W", 0.7416, 0.4395, 0.0558], ["Se", 0.4082, 0.108, 0.9857], ["Se", 0.4086, 0.1064, 0.1244], ["W", 0.9087, 0.7757, 0.0555], ["Se", 0.5747, 0.4407, 0.9862], ["Se", 0.5757, 0.4441, 0.1233], ["W", 0.9081, 0.2751, 0.0558], ["Se", 0.5758, 0.9417, 0.9847], ["Se", 0.576, 0.9407, 0.1243], ["O", 0.9803, 0.0805, 0.4141], ["O", 0.8669, 0.96, 0.6042], ["O", 0.1629, 0.2538, 0.3399], ["Mg", 0.1677, 0.5438, 0.6005], ["Mg", 0.4783, 0.118, 0.2571], ["O", 0.2943, 0.5718, 0.3834], ["O", 0.3572, 0.9086, 0.4946], ["O", 0.344, 0.8984, 0.7315], ["Mg", 0.7315, 0.637, 0.4638], ["O", 0.4734, 0.089, 0.8557], ["O", 0.8296, 0.8866, 0.8246], ["Mg", 0.2378, 0.4848, 0.3082], ["Mg", 0.1412, 0.0515, 0.6139], ["Mg", 0.6582, 0.1231, 0.585], ["O", 0.9196, 0.6678, 0.7738], ["O", 0.2416, 0.4563, 0.8721], ["O", 0.8226, 0.1052, 0.5002], ["Mg", 0.0617, 0.5108, 0.7204], ["O", 0.5787, 0.8403, 0.6802], ["Mg", 0.4097, 0.0495, 0.6794], ["Mg", 0.8695, 0.7897, 0.5655], ["O", 0.0626, 0.3637, 0.4443], ["O", 0.6202, 0.4403, 0.453], ["Mg", 0.3446, 0.0951, 0.3835], ["Mg", 0.6127, 0.3766, 0.3075], ["Sc", 0.3909, 0.7855, 0.5378], ["Mg", 0.2849, 0.4248, 0.6923], ["O", 0.9775, 0.8232, 0.6399], ["O", 0.8429, 0.3241, 0.8381], ["O", 0.6538, 0.0825, 0.7789], ["Mg", 0.2387, 0.3109, 0.5447], ["Sc", 0.6006, 0.0202, 0.3419], ["Mg", 0.4812, 0.7793, 0.2566], ["Mg", 0.6786, 0.8925, 0.4937], ["O", 0.9092, 0.6939, 0.4274], ["O", 0.404, 0.7647, 0.8378], ["O", 0.049, 0.2574, 0.5679], ["Mg", 0.4669, 0.5609, 0.5372], ["Mg", 0.4017, 0.2946, 0.6433], ["O", 0.74, 0.5724, 0.3086], ["O", 0.8776, 0.4324, 0.4934], ["Mg", 0.9567, 0.0624, 0.5342], ["Mg", 0.2394, 0.0049, 0.5039], ["O", 0.8788, 0.4658, 0.3712], ["O", 0.8427, 0.2805, 0.5965], ["O", 0.5752, 0.6746, 0.2434], ["O", 0.4898, 0.4782, 0.6773], ["Mg", 0.3765, 0.7705, 0.6867], ["Sc", 0.9786, 0.9001, 0.4255], ["O", 0.6472, 0.2214, 0.2993], ["O", 0.7599, 0.7334, 0.7114], ["O", 0.3325, 0.4251, 0.2585], ["O", 0.6195, 0.9395, 0.4244], ["O", 0.7633, 0.5821, 0.8682], ["O", 0.6653, 0.3801, 0.7765], ["Mg", 0.6617, 0.8552, 0.6093], ["Sc", 0.9223, 0.6573, 0.3445], ["O", 0.1713, 0.9558, 0.4233], ["Mg", 0.0101, 0.0402, 0.81], ["O", 0.2796, 0.0383, 0.2941], ["O", 0.4531, 0.3829, 0.569], ["O", 0.5969, 0.6362, 0.3957], ["Sc", 0.9754, 0.0859, 0.3302], ["Sc", 0.7575, 0.6904, 0.7984], ["O", 0.7975, 0.5978, 0.5424], ["Mg", 0.7464, 0.3777, 0.4333], ["O", 0.8234, 0.1212, 0.3347], ["O", 0.4002, 0.9459, 0.3737], ["O", 0.4306, 0.2168, 0.7116], ["O", 0.5564, 0.595, 0.7905], ["O", 0.8703, 0.0863, 0.7058], ["O", 0.3628, 0.6127, 0.7211], ["Sc", 0.134, 0.7878, 0.6135], ["Mg", 0.5568, 0.6654, 0.7105], ["Sc", 0.0784, 0.521, 0.3919], ["O", 0.0694, 0.7495, 0.2644], ["O", 0.4716, 0.9476, 0.2648], ["O", 0.833, 0.8536, 0.4901], ["O", 0.1249, 0.429, 0.6649], ["Mg", 0.2893, 0.0323, 0.8586], ["O", 0.2077, 0.2212, 0.6595], ["O", 0.0428, 0.4343, 0.3052], ["O", 0.6872, 0.1897, 0.4112], ["O", 0.1614, 0.6419, 0.466], ["Sc", 0.2958, 0.2422, 0.2891], ["O", 0.3065, 0.3613, 0.7691], ["Mg", 0.2426, 0.8226, 0.426], ["O", 0.6288, 0.6877, 0.5788], ["Mg", 0.2051, 0.2882, 0.8399], ["Sc", 0.3456, 0.5575, 0.8017], ["O", 0.1494, 0.5451, 0.7917], ["Sc", 0.898, 0.9212, 0.6876], ["O", 0.8811, 0.3359, 0.7157], ["O", 0.1522, 0.1062, 0.535], ["Mg", 0.0931, 0.5933, 0.2601], ["Mg", 0.4729, 0.4326, 0.4094], ["Mg", 0.1991, 0.6896, 0.8463], ["O", 0.0753, 0.8267, 0.5352], ["Mg", 0.8613, 0.2049, 0.7792], ["Mg", 0.6246, 0.5347, 0.6153], ["O", 0.4333, 0.2936, 0.3504], ["O", 0.294, 0.7425, 0.6113], ["O", 0.4716, 0.7017, 0.484], ["Mg", 0.2401, 0.1675, 0.7397], ["Mg", 0.1514, 0.2617, 0.4213], ["Sc", 0.9398, 0.2998, 0.5154], ["O", 0.2856, 0.6732, 0.2682], ["Mg", 0.672, 0.7012, 0.3181], ["O", 0.9424, 0.881, 0.3365], ["O", 0.0665, 0.9758, 0.7394], ["O", 0.013, 0.2124, 0.821], ["O", 0.7434, 0.4707, 0.6511], ["O", 0.4124, 0.1493, 0.4599], ["O", 0.201, 0.1207, 0.8315], ["O", 0.4771, 0.287, 0.2405], ["Mg", 0.6705, 0.0216, 0.7071], ["O", 0.0799, 0.6832, 0.6913], ["Sc", 0.8146, 0.4399, 0.5744], ["Mg", 0.6464, 0.2224, 0.8271], ["O", 0.271, 0.9922, 0.6221], ["O", 0.0765, 0.0852, 0.2515], ["Sc", 0.2803, 0.8431, 0.3037], ["Mg", 0.8399, 0.3036, 0.324], ["O", 0.5846, 0.8276, 0.3258], ["Mg", 0.4574, 0.952, 0.8014], ["O", 0.0265, 0.5679, 0.8793], ["Mg", 0.8111, 0.1068, 0.4196], ["O", 0.1343, 0.7089, 0.3604], ["Mg", 0.8557, 0.5008, 0.8237], ["Mg", 0.5074, 0.3053, 0.5078], ["Mg", 0.8824, 0.649, 0.69], ["Mg", 0.26, 0.5239, 0.4674], ["O", 0.5844, 0.9322, 0.5567], ["Sc", 0.6968, 0.3096, 0.704], ["O", 0.6175, 0.2249, 0.5324], ["O", 0.6039, 0.1233, 0.6622], ["Sc", 0.9965, 0.6434, 0.5003], ["Sc", 0.9665, 0.2496, 0.6481], ["Sc", 0.4943, 0.7334, 0.3986], ["Sc", 0.1245, 0.8257, 0.7536], ["Mg", 0.0422, 0.4007, 0.8509], ["O", 0.2816, 0.5169, 0.5501], ["Mg", 0.0795, 0.9204, 0.2745], ["O", 0.0194, 0.5779, 0.5799], ["O", 0.1984, 0.8523, 0.8295], ["O", 0.3205, 0.3797, 0.4637], ["Sc", 0.5406, 0.079, 0.4694], ["Mg", 0.5043, 0.4041, 0.7547], ["H", 0.6095, 0.6479, 0.2124], ["H", 0.4947, 0.3396, 0.2071], ["H", 0.0477, 0.1064, 0.2173], ["H", 0.4182, 0.5007, 0.2461], ["H", 0.9878, 0.5906, 0.9099], ["H", 0.6743, 0.5237, 0.8828], ["H", 0.4565, 0.7782, 0.871], ["H", 0.7658, 0.9142, 0.8354]]}, "definitions": "The barrier for holes is the channel's valence edge less the insulator's, and that for electrons is the insulator's conduction edge less the channel's. By our own rule, the glass's valence edge passes over one filled level for every 20 anions, which in oxides usually puts it 0.2 to 0.7 eV under the highest, and with nitrogen can put it further. Its conduction edge passes over up to as many empty levels that are spread over fewer than ten atoms.", "run_times": ["r²SCAN and HSE06 on the channel in our DFT code, 2 runs (3 to 12 atoms): 24 to 45 s each on 16 vCPUs (AMD EPYC, Intel Xeon).", "melt, quench and vibrations of the glass with PET-MAD, 6 runs (129 atoms): 1,053 to 1,224 s each on 4 vCPUs (Intel Xeon).", "r²SCAN relaxation of the glass in our DFT code, 6 runs (129 atoms): 95 to 346 s each on 16 vCPUs (AMD EPYC, Intel Xeon).", "levels of the glass in our DFT code, once with HSE06 and twice with dielectric-dependent PBE0, 6 runs (129 atoms): 349 to 527 s each on 16 vCPUs (AMD EPYC).", "melt and quench of the film with PET-MAD, 16 runs (156 atoms): 1,357 to 3,594 s each on 4 vCPUs (AMD EPYC, Intel Xeon).", "relaxation of the sheet on the film with PET-MAD and D3, 16 runs (192 atoms): 542 to 952 s each on 4 vCPUs (AMD EPYC).", "r²SCAN+rVV10 relaxation of the stack in our DFT code, 16 runs (192 atoms): 79 to 324 s each on 16 vCPUs (AMD EPYC, Intel Xeon)."]}